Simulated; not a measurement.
{"material": "amorphous TiO₂", "defect": "Fe in place of Ti", "method": "These results are calculated by density functional theory, in the hybrid HSE06 unless a key names another functional. The film is modelled by 6 periodic cells, with no surface, which were chosen from 8 for a low energy and a wide gap. First the learned potential PET-MAD-S 1.6 quenched them from the melt at about 50 K/ps, with springs to keep hot anions from pairing. r²SCAN then aged each by keeping whichever of over 100 local disturbances lowered it, and r²SCAN+rVV10 relaxed it to zero stress. Plain r²SCAN then relaxed its atoms once more. Each site is a random Ti atom of a cell. The film only relaxes about the defect, and isn't melted or annealed with it, so an impurity that was there during growth may be bonded otherwise. Our plane-wave PAW DFT code relaxed each charge at fixed volume and spin, first in r²SCAN (500 eV) from distorted starts and from the neighbouring charges' structures, and then in HSE06 (450 eV) from the best of those, at Γ. Spin–orbit coupling and zero-point motion are left out. Charged cells have Kumagai and Oba's correction, and vertical levels that of Gake et al., both in our own code, with the film's dielectric constants from perturbation theory in r²SCAN, at Γ in one to three of its cells.", "known_error": "In our tests, mostly on vacancies, H and main-group guests in oxides and nitrides, a site's thermodynamic level in HSE06 moved by 0.05 eV in VASP at the same structures (root mean square), by 0.2 in a cell four times as large, and by 0.2 with 60% more starts, which moved a mean of six sites by 0.1. Most hardly moved, and a few by 1 eV or more. Those starts moved HSE06's vertical levels by 0.4 eV, and formation energies in both HSE06 and r²SCAN by 0.2, apart from two sites in Si₃N₄. Where we compared them, HSE06's gaps of such cells lay from about 1.5 eV under measured ones (SiO₂ and AlN) to about 1 over (Nb₂O₅), so whether a level near an edge is in a real film's gap isn't settled.", "check_against_measurements": "In HSE06, eleven vertical levels in amorphous oxides were 0.9 eV from measured absorption, photoemission and detrapping energies (root mean square), which misses our bar of 0.6, though an absorption also has the attraction that these leave out. The error in a change was 1.2 eV, against 2.1 for predicting none. HSE06's thermodynamic levels in two silicate glasses failed against redox potentials in melts: under 80% of pairs were in order, and changes were worse than predicting none. A melt compensates each charge and these cells don't, and the errors follow the defect's charge, by about 1 eV for each unit.", "definitions": "A level is the Fermi level at which two relaxed charges are equal in energy, whatever barrier lies between them. A vertical level keeps the atoms of its first charge, and has no attraction between electron and hole. Each method's edges are its own highest filled and lowest empty levels of the same cell with nothing added. They can be tail states, and they and the film's own traps can lie on the miscoordinated atoms that a fast quench leaves. U is the level at which a charge gains an electron less that at which it loses one. It is given only at sites where every carrier is on or beside the defect, and the spin on the Fe changes in both steps with no bond between anions made or broken, so its mean needn't be the difference of the mean levels. A carrier counts as spread if under about half of it lies in a sphere of 15 atoms' volume. So small a cell can't hold a shallow, hydrogen-like state. A state with no unpaired electron is spin-restricted. Each method has its own state of each charge, which is the lowest that it found, except that one with a spread carrier has to be 0.7 eV lower to count, and one with a carrier trapped elsewhere 0.5 eV. Charges that weren't tried can be lower, as the film itself can trap further carriers. A bond is any contact within 0.45 Å of the covalent radii's sum that no third atom bridges at over 80°. Formation energies have the Fermi level at the method's own valence edge, and exchange atoms with bcc Fe and ω-Ti. They leave out what the glass itself gained, where undoing the defect shows a gain. If the Fe held all the change, its formal valence would be the charge plus 4. An atom's spin or share is that in its Voronoi cell.", "charges_tried": ["+1", "0", "−1", "−2", "−3"], "site": "4 of 6", "place_angstrom": [9.67, 3.01, 10.75], "bonds_of_the_Ti_that_was_there_in_r2scan": "O at 1.81, O at 1.88, O at 1.97, O at 2.00, O at 2.05, O at 2.17 Å", "the_host_cells_atoms_by_number_of_bonds_in_r2scan": {"O": {"2": 16, "3": 46, "4": 10}, "Ti": {"4": 2, "5": 7, "6": 22, "7": 5}}, "structure_before_relaxing_made_from_the_r2scan_host": {"lattice_angstrom": [[10.589, 0.21, 0.247], [0.209, 10.843, 0.093], [0.248, 0.098, 10.787]], "positions_angstrom": {"O1": [4.36, 4.48, 0.69], "O2": [4.4, 3.55, 3.91], "O3": [6.6, 5.68, 9.8], "O4": [8.26, 1.69, 6.59], "O5": [0.23, 1.23, 9.55], "O6": [7.53, 3.65, 0.26], "O7": [5.27, 7.75, 9.95], "O8": [6.3, 8.4, 4.4], "O9": [2.71, 1.0, 9.96], "O10": [9.65, 1.86, 1.42], "O11": [5.15, 6.38, 3.42], "O12": [9.17, 4.1, 5.79], "O13": [9.73, 1.47, 4.36], "O14": [2.16, 7.64, 7.29], "O15": [6.7, 1.44, 4.33], "O16": [5.92, 8.26, 1.43], "O17": [1.65, 4.91, 0.65], "O18": [1.21, 3.0, 5.16], "O19": [9.97, 8.36, 7.82], "O20": [5.02, 11.01, 8.32], "O21": [1.53, 2.36, 2.55], "O22": [9.52, 4.67, 0.93], "O23": [6.15, 6.33, 6.13], "O24": [5.36, 10.74, 5.59], "O25": [3.48, 8.51, 4.7], "O26": [8.58, 3.46, 3.26], "O27": [1.55, 10.95, 1.4], "O28": [8.72, 2.81, 9.04], "O29": [8.7, 8.13, 2.75], "O30": [2.65, 4.91, 3.05], "O31": [4.94, 8.17, 7.07], "O32": [1.84, 6.01, 9.26], "O33": [10.25, 10.26, 3.14], "O34": [4.23, 5.68, 8.46], "O35": [10.91, 2.48, 7.53], "O36": [5.1, 2.55, 6.89], "O37": [10.17, 9.68, 0.49], "O38": [9.34, 7.13, 9.93], "O39": [0.26, 6.91, 0.8], "O40": [6.67, 3.71, 5.25], "O41": [6.74, 1.2, 0.63], "O42": [2.88, 9.31, 10.65], "O43": [2.73, 1.71, 7.47], "O44": [11.11, 8.79, 5.41], "O45": [5.82, 2.89, 9.52], "O46": [7.45, 5.16, 7.65], "O47": [3.3, 1.69, 4.91], "O48": [8.9, 10.67, 8.82], "O49": [8.42, 9.99, 5.31], "O50": [7.3, 6.3, 1.31], "O51": [4.2, 1.84, 1.37], "O52": [4.95, 10.31, 0.23], "O53": [2.67, 10.22, 6.71], "O54": [0.58, 3.67, 9.79], "O55": [10.02, 5.3, 8.28], "O56": [1.89, 4.13, 7.5], "O57": [6.98, 10.3, 2.7], "O58": [10.8, 6.26, 3.55], "O59": [3.26, 3.32, 9.47], "O60": [7.68, 5.84, 3.73], "O61": [0.97, 5.72, 5.89], "O62": [1.43, 8.18, 2.59], "O63": [10.82, 11.07, 6.74], "O64": [1.62, 10.93, 4.31], "O65": [6.15, 3.85, 2.23], "O66": [8.93, 6.74, 6.02], "O67": [0.88, 9.55, 8.85], "O68": [3.35, 6.85, 1.35], "O69": [7.35, 7.69, 8.48], "O70": [3.64, 5.91, 5.79], "O71": [7.95, 9.17, 10.67], "O72": [3.68, 9.83, 2.31], "Ti73": [6.67, 10.25, 0.93], "Ti74": [4.72, 7.19, 5.14], "Ti75": [4.5, 4.93, 2.55], "Ti76": [3.33, 4.97, 10.17], "Ti77": [9.33, 1.34, 7.91], "Ti78": [10.54, 7.0, 5.12], "Ti79": [0.19, 1.1, 2.45], "Ti80": [3.29, 0.39, 0.86], "Ti81": [7.06, 7.41, 10.6], "Ti82": [7.59, 5.26, 5.56], "Ti83": [10.26, 8.7, 2.05], "Ti84": [5.87, 6.61, 8.03], "Ti85": [2.47, 3.14, 3.86], "Ti86": [4.48, 9.92, 6.96], "Ti87": [1.69, 1.22, 5.97], "Ti88": [2.62, 5.83, 7.33], "Ti89": [1.63, 6.22, 1.99], "Ti90": [8.24, 2.57, 4.84], "Ti91": [4.11, 8.37, 0.59], "Ti92": [1.15, 9.03, 7.07], "Ti93": [7.24, 4.03, 9.18], "Ti94": [2.43, 9.41, 3.56], "Ti95": [5.74, 2.72, 0.76], "Ti96": [8.95, 6.79, 8.0], "Ti97": [1.48, 10.5, 10.35], "Ti98": [6.82, 10.24, 4.49], "Ti99": [10.8, 4.31, 6.84], "Ti100": [9.6, 9.2, 9.55], "Ti101": [10.9, 5.87, 10.48], "Ti102": [1.59, 2.42, 8.87], "Ti103": [5.2, 2.29, 5.07], "Ti104": [4.44, 1.93, 8.4], "Ti105": [7.01, 7.44, 2.92], "Ti106": [10.11, 10.49, 5.02], "Ti107": [7.96, 4.62, 2.05], "Fe108": [9.67, 3.01, 10.75]}}, "gap_in_hse06_ev": 4.23, "gap_in_r2scan_ev": 2.96, "levels": [{"charges": "+1/0", "above_valence_edge_in_hse06_ev": 2.25, "below_conduction_edge_in_hse06_ev": 1.98, "above_valence_edge_in_r2scan_ev": 0.7}, {"charges": "0/−1", "above_valence_edge_in_hse06_ev": 1.13, "below_conduction_edge_in_hse06_ev": 3.11, "above_valence_edge_in_r2scan_ev": 0.99}, {"charges": "−1/−2", "above_valence_edge_in_hse06_ev": 3.37, "below_conduction_edge_in_hse06_ev": 0.86, "above_valence_edge_in_r2scan_ev": 2.72}, {"charges": "−2/−3", "above_valence_edge_in_hse06_ev": 3.53, "below_conduction_edge_in_hse06_ev": 0.7, "above_valence_edge_in_r2scan_ev": 2.99, "notes_on_hse06": ["Here a carrier lies mainly on the film's atoms beyond the defect's first neighbours at charge −3, in a trap that the film has anyway or that the defect made."]}, {"charges": "+1/−1", "above_valence_edge_in_hse06_ev": 1.69, "below_conduction_edge_in_hse06_ev": 2.54, "above_valence_edge_in_r2scan_ev": 0.84}], "vertical_levels": [{"from_charge": "+1", "to_charge": "0", "above_valence_edge_in_hse06_ev": 3.7, "below_conduction_edge_in_hse06_ev": 0.54}, {"from_charge": "0", "to_charge": "−1", "above_valence_edge_in_hse06_ev": 2.52, "below_conduction_edge_in_hse06_ev": 1.72}, {"from_charge": "−1", "to_charge": "0", "above_valence_edge_in_hse06_ev": 0.07, "below_conduction_edge_in_hse06_ev": 4.17}, {"from_charge": "−1", "to_charge": "−2", "above_valence_edge_in_hse06_ev": 4.22, "below_conduction_edge_in_hse06_ev": 0.02}, {"from_charge": "−2", "to_charge": "−1", "above_valence_edge_in_hse06_ev": 2.45, "below_conduction_edge_in_hse06_ev": 1.79}], "u_by_charge_in_hse06_ev": {"−1": 2.25}, "states_in_hse06": [{"charge": "+1", "unpaired_electrons": 5, "carriers": "on or beside the defect", "lowest_of_the_charges_tried_at_fermi_levels": "below 1.69 eV", "formation_energy_in_r2scan_ev": 5.67, "correction_included_in_hse06_ev": 0.03, "bonds_of_the_added_Fe": "O at 1.91, O at 2.03, O at 2.06, O at 2.07, O at 2.08, O at 2.13 Å", "new_bonds_between_anions": ["O10–O26 at 1.42 Å"], "atoms_with_most_spin": [{"atom": "Fe108", "spin": 4.24}, {"atom": "O54", "spin": 0.17, "from_the_added_atom_angstrom": 1.9, "bonds": "Ti at 1.83, Fe at 1.91, Ti at 2.04 Å"}, {"atom": "O28", "spin": 0.11, "from_the_added_atom_angstrom": 2.0, "bonds": "Ti at 1.88, Ti at 1.90, Fe at 2.03 Å"}, {"atom": "O22", "spin": 0.11, "from_the_added_atom_angstrom": 2.1, "bonds": "Ti at 1.82, Ti at 1.98, Fe at 2.13 Å"}], "other_minima": [{"uncorrected_energy_over_this_in_hse06_ev": 1.28, "unpaired_electrons": 3, "carriers": "some trapped elsewhere in the film"}, {"uncorrected_energy_over_this_in_hse06_ev": 1.32, "unpaired_electrons": 5, "carriers": "some trapped elsewhere in the film"}, {"uncorrected_energy_over_this_in_hse06_ev": 1.48, "unpaired_electrons": 3, "carriers": "some trapped elsewhere in the film"}, {"uncorrected_energy_over_this_in_hse06_ev": 1.49, "unpaired_electrons": 5}, {"uncorrected_energy_over_this_in_hse06_ev": 1.63, "unpaired_electrons": 3}, {"uncorrected_energy_over_this_in_hse06_ev": 1.83, "unpaired_electrons": 3}], "unpaired_electrons_tried_in_either_method": [1, 3, 5], "starts": {"HSE06": 7, "r²SCAN": 16}, "largest_force_ev_per_angstrom": 0.022, "relaxed_positions_of_atoms_that_moved_over_0.15_angstrom": {"O5": [0.16, 1.27, 9.69], "O10": [9.52, 2.28, 1.95], "O12": [9.18, 4.03, 5.64], "O21": [1.68, 2.35, 2.63], "O22": [9.49, 4.82, 0.97], "O26": [8.65, 3.04, 2.78], "O27": [1.43, 11.08, 1.39], "O38": [9.53, 7.13, 9.85], "O50": [7.17, 6.26, 1.23], "O55": [9.92, 5.23, 8.12], "O60": [7.77, 5.72, 3.61], "O68": [3.33, 6.98, 1.45], "Ti79": [0.37, 1.08, 2.67], "Ti81": [6.9, 7.41, 10.52], "Ti84": [5.9, 6.5, 7.91], "Ti90": [8.25, 2.43, 5.0], "Ti107": [7.94, 4.69, 1.92]}}, {"charge": "0", "unpaired_electrons": 4, "carriers": "on or beside the defect", "formation_energy_in_r2scan_ev": 6.37, "bonds_of_the_added_Fe": "O at 1.78, O at 1.82, O at 1.86, O at 1.87, O at 1.90 Å", "atoms_with_most_spin": [{"atom": "Fe108", "spin": 3.49}, {"atom": "O10", "spin": 0.19, "from_the_added_atom_angstrom": 1.9, "bonds": "Ti at 1.73, Fe at 1.87 Å"}], "unpaired_electrons_tried_in_either_method": [0, 2, 4], "starts": {"HSE06": 1, "r²SCAN": 17}, "largest_force_ev_per_angstrom": 0.011, "relaxed_positions_of_atoms_that_moved_over_0.15_angstrom": {"O5": [0.4, 1.06, 9.3], "O10": [9.7, 1.93, 1.27], "O15": [6.64, 1.44, 4.47], "O24": [5.35, 10.53, 5.64], "O67": [0.91, 9.37, 8.91], "O68": [3.37, 6.88, 1.51], "Ti79": [0.1, 1.14, 2.31], "Fe108": [9.55, 3.33, 10.78]}}, {"charge": "−1", "unpaired_electrons": 5, "carriers": "on or beside the defect", "lowest_of_the_charges_tried_at_fermi_levels": "above 1.69 eV and below 3.37 eV", "formation_energy_in_r2scan_ev": 7.36, "correction_included_in_hse06_ev": 0.05, "bonds_of_the_added_Fe": "O at 1.84, O at 1.92, O at 1.99, O at 2.07, O at 2.08, O at 2.36 Å", "atoms_with_most_spin": [{"atom": "Fe108", "spin": 4.21}, {"atom": "O10", "spin": 0.15, "from_the_added_atom_angstrom": 1.8, "bonds": "Ti at 1.72, Fe at 1.84 Å"}, {"atom": "O54", "spin": 0.15, "from_the_added_atom_angstrom": 1.9, "bonds": "Ti at 1.82, Fe at 1.92, Ti at 2.04 Å"}, {"atom": "O22", "spin": 0.12, "from_the_added_atom_angstrom": 2.1, "bonds": "Ti at 1.88, Ti at 1.96, Fe at 2.08 Å"}], "unpaired_electrons_tried_in_either_method": [1, 3, 5], "starts": {"HSE06": 1, "r²SCAN": 15}, "largest_force_ev_per_angstrom": 0.023, "relaxed_positions_of_atoms_that_moved_over_0.15_angstrom": {"O5": [0.3, 1.15, 9.44], "O24": [5.36, 10.56, 5.63]}}, {"charge": "−2", "unpaired_electrons": 4, "carriers": "on or beside the defect", "lowest_of_the_charges_tried_at_fermi_levels": "above 3.37 eV and below 3.53 eV", "formation_energy_in_r2scan_ev": 10.08, "correction_included_in_hse06_ev": 0.18, "bonds_of_the_added_Fe": "O at 1.91, O at 2.02, O at 2.02, O at 2.13, O at 2.25 Å", "atoms_with_most_spin": [{"atom": "Fe108", "spin": 3.68}], "unpaired_electrons_tried_in_either_method": [0, 2, 4], "starts": {"HSE06": 1, "r²SCAN": 13}, "largest_force_ev_per_angstrom": 0.026, "relaxed_positions_of_atoms_that_moved_over_0.15_angstrom": {"O5": [0.31, 1.1, 9.42], "O22": [9.5, 4.94, 1.11], "O24": [5.36, 10.57, 5.63], "O26": [8.44, 3.38, 3.2], "O28": [8.56, 2.74, 8.9], "O50": [7.13, 6.26, 1.31], "O58": [10.81, 6.41, 3.56], "Fe108": [9.55, 2.81, 10.66]}}, {"charge": "−3", "unpaired_electrons": 3, "carriers": "some trapped elsewhere in the film", "lowest_of_the_charges_tried_at_fermi_levels": "above 3.53 eV", "formation_energy_in_r2scan_ev": 13.07, "correction_included_in_hse06_ev": 0.34, "bonds_of_the_added_Fe": "O at 1.92, O at 2.00, O at 2.02, O at 2.13, O at 2.28 Å", "atoms_with_most_spin": [{"atom": "Fe108", "spin": 3.68}, {"atom": "Ti87", "spin": -0.87, "from_the_added_atom_angstrom": 5.5, "bonds": "O at 1.99, O at 2.06, O at 2.09, O at 2.10, O at 2.15, O at 2.19, O at 2.30 Å"}], "other_minima": [{"uncorrected_energy_over_this_in_hse06_ev": 0.0, "unpaired_electrons": 5}, {"uncorrected_energy_over_this_in_hse06_ev": 0.31, "unpaired_electrons": 3}], "unpaired_electrons_tried_in_either_method": [1, 3, 5], "starts": {"HSE06": 5, "r²SCAN": 14}, "largest_force_ev_per_angstrom": 0.029, "relaxed_positions_of_atoms_that_moved_over_0.15_angstrom": {"O2": [4.4, 3.7, 3.96], "O5": [0.31, 1.09, 9.41], "O10": [9.78, 1.81, 1.49], "O22": [9.5, 4.91, 1.09], "O24": [5.35, 10.54, 5.63], "O26": [8.47, 3.37, 3.2], "O28": [8.57, 2.74, 8.92], "O47": [3.44, 1.73, 4.85], "O50": [7.13, 6.25, 1.32], "O67": [0.88, 9.41, 8.93], "Fe108": [9.57, 2.85, 10.67]}}]}